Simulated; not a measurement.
{"material": "amorphous SiO₂/largely crystalline HfO₂ with an oxide layer of 50% Al and 50% Sn", "family": "dipole layers between amorphous silica and largely crystalline hafnia", "design": {"dopant": "Al", "codopant": "Sn", "share": 50}, "added_cations_1e14_per_cm2": {"Al": 3.63, "Sn": 3.63}, "method": "Learned potentials made this structure. NEP89 quenched the two films, and PET-MAD relaxed them, and then, with every mass set to 25 u, melted the middle of the stack at 5000 K, held it at 3200 K for 4.5 ps, cooled it to 1400 K in 9 ps and then to 100 K, and relaxed it. r²SCAN at 500 eV (PAW, Γ point, dipole correction) then relaxed it for up to 12 steps, towards 0.12 eV/Å. Atoms tagged 0 stayed where the potentials put them, and those tagged 2 moved as one body. The undoped stacks' and crystalline oxides' values were calculated beforehand in the DFT code, with the same PAW files. A threshold shift is the vacuum step of a blank, which is the same stack with a layer of HfO₂, less this stack's.", "check_against_measurements": "This method missed its check: for six elements, differences between mean shifts were 0.32 V off, where 0.25 was allowed and predicting no change gives 0.44. That supports a large change's direction, and not its size. The other quantities are unchecked. Measured with Al alone, in other stacks: +40 mV for each 10¹⁴/cm² (Suarez-Segovia et al., IEEE Electron Device Letters), and +0.12 V for 0.56 nm of its oxide (Zheng et al., IEEE Transactions on Electron Devices, 2022). No measured shift was compared for Sn.", "limits": "There is no silicon channel, gate metal or fixed charge, and the layer was put at the interface by hand. The potentials have no explicit long-range electrostatics. PET-MAD's energies favour large dipoles more than r²SCAN's do, so it probably exaggerates differences between layers. The slab's free faces can set its gap. The melt's height is fixed by an assumed volume for each oxide, which the added thickness mostly repeats.", "note": "This is one small glass. Its step scatters from glass to glass by 0.6 to 1.2 V, depending on the layer, so only the mean of many is a prediction. A state's shares are as the DFT code divides it among the atoms, and another division would give other shares.", "zero_of_the_shifts": "The blank only adds HfO₂ to HfO₂, which should shift nothing, yet its vacuum step lies 0.26 ± 0.05 V from that of the stack with no layer, for an unknown cause. So the zero of these shifts is unsure by about that much, and those from the blank were mostly more negative than the measured ones.", "threshold_shift_of_all_cells_V": {"mean": 0.034, "standard_error": 0.079, "cells": 118, "mean_from_the_stack_with_no_layer": 0.298}, "r2SCAN": {"vacuum_step_hafnia_less_silica_eV": -1.867, "slab_gap_eV": 3.067, "highest_filled_state_shares": {"O": 0.96, "Si": 0.03, "Hf": 0.0, "Al": 0.0, "Sn": 0.01}, "lowest_empty_state_shares": {"O": 0.57, "Si": 0.04, "Hf": 0.03, "Al": 0.01, "Sn": 0.35}, "threshold_shift_V": 0.24, "largest_force_left_eV_per_angstrom": 0.219, "dopants": {"Al": {"effective_coordination_number": 4.64, "oxygen_bond_angstrom": 1.837, "share_of_its_oxygens_on_Si": 0.22, "share_of_its_oxygens_on_Hf": 0.89}, "Sn": {"effective_coordination_number": 4.54, "oxygen_bond_angstrom": 2.009, "share_of_its_oxygens_on_Si": 0.59, "share_of_its_oxygens_on_Hf": 0.47}}, "Si_O_Si_bridges": 40, "oxygens_on_one_Si": 16, "O_O_bonds": 0}, "structure_from_the_learned_potentials": {"cell_angstrom": [10.5, 10.5, 29.0], "elements": "O O O Si O Si Si Si O O O O O O Si O Si Si O O O O O O Si O Si O O Si Si Si O Si O O O Si Si O O O O O O O O Si O O O Si O Si O O O O O O Si O Si O Si O Si O Si O Si O O O O O O O Hf O O O O O O Hf Hf Hf O Hf O Hf O O Hf O O O O O O O O O O Hf O O Hf O O O O Hf O Hf Hf O O O O Hf O Hf O O Hf O O O Hf Hf O O Hf Hf Hf Hf O Hf Hf O O Hf Al O O O O Sn Al O Al Al O O O Sn Sn Sn O O O O O O", "tags": "1010001111111110011110001100010101011111001110111010111000000010011100001121121121221222111112221212112112221122111122222121122111112122222122211111111111111111111111", "positions_angstrom": [[5.604, 10.223, 12.449], [4.009, 0.845, 5.836], [1.735, 2.548, 11.995], [4.506, 9.771, 5.951], [3.148, 3.468, 6.304], [2.521, 4.906, 6.9], [3.307, 4.68, 9.829], [9.261, 2.932, 9.315], [3.89, 0.913, 14.006], [8.346, 2.812, 13.394], [6.353, 3.067, 15.552], [10.274, 9.805, 12.623], [1.83, 4.84, 10.522], [8.234, 8.3, 12.833], [5.284, 0.039, 13.98], [4.399, 2.02, 8.196], [7.486, 9.611, 6.143], [4.19, 1.666, 9.788], [2.874, 0.869, 19.874], [3.237, 0.324, 10.138], [7.967, 0.052, 11.401], [7.993, 0.663, 6.002], [10.472, 0.589, 6.386], [8.596, 8.468, 5.728], [6.372, 0.19, 11.105], [10.152, 4.193, 11.913], [9.773, 7.464, 6.284], [3.448, 8.718, 5.24], [9.188, 4.302, 8.414], [2.698, 9.308, 10.685], [3.411, 1.947, 6.899], [8.589, 3.698, 12.063], [0.634, 7.739, 5.395], [0.905, 3.619, 11.076], [2.069, 1.305, 7.557], [3.886, 8.26, 10.559], [0.771, 7.412, 13.254], [8.963, 9.288, 11.799], [0.418, 6.219, 14.363], [8.313, 2.927, 10.626], [2.666, 6.396, 6.192], [0.243, 10.16, 8.782], [9.395, 8.545, 10.384], [3.623, 3.129, 10.23], [1.486, 6.61, 15.488], [9.349, 5.873, 6.212], [5.997, 9.75, 9.879], [1.081, 9.047, 13.289], [1.502, 8.44, 9.936], [8.902, 1.745, 8.28], [5.606, 1.562, 10.625], [9.834, 4.478, 6.925], [4.394, 5.638, 10.507], [4.789, 3.173, 15.85], [0.308, 2.773, 9.824], [1.863, 9.152, 7.08], [10.144, 7.732, 7.861], [6.03, 9.548, 5.37], [9.42, 3.087, 6.12], [0.948, 4.583, 7.074], [9.185, 1.55, 6.68], [3.348, 5.159, 8.258], [5.02, 7.128, 10.398], [7.209, 9.273, 7.706], [2.166, 7.961, 5.966], [3.946, 3.702, 14.518], [0.036, 8.623, 9.227], [7.686, 5.012, 12.022], [1.078, 0.036, 7.442], [4.611, 9.432, 7.549], [5.838, 8.989, 8.504], [5.655, 7.423, 8.892], [0.736, 4.545, 14.315], [6.013, 7.303, 11.621], [1.675, 4.413, 23.707], [8.433, 4.545, 19.71], [5.676, 9.434, 17.976], [4.114, 0.904, 23.757], [6.758, 9.56, 16.215], [5.658, 0.724, 20.086], [1.71, 2.666, 21.751], [3.083, 10.067, 17.699], [1.674, 0.913, 23.704], [6.927, 7.907, 23.708], [7.881, 0.006, 17.597], [5.552, 4.407, 22.234], [0.304, 4.41, 22.232], [8.22, 6.156, 23.332], [0.779, 4.523, 19.928], [7.448, 2.804, 19.725], [3.879, 7.217, 16.688], [2.069, 6.363, 19.79], [6.424, 6.344, 17.938], [4.117, 4.406, 23.758], [5.552, 0.905, 22.235], [9.365, 0.909, 23.76], [9.167, 1.806, 15.944], [1.712, 9.658, 21.75], [0.134, 9.437, 18.153], [9.368, 4.408, 23.758], [1.125, 1.365, 17.55], [0.594, 7.89, 20.158], [9.683, 2.661, 21.942], [0.421, 0.836, 20.036], [5.955, 2.685, 18.375], [8.218, 9.656, 23.333], [9.688, 9.661, 21.944], [4.435, 2.656, 21.944], [7.094, 9.762, 19.574], [8.284, 0.918, 19.82], [6.962, 6.158, 21.749], [9.686, 6.158, 21.938], [5.942, 7.872, 20.113], [4.363, 1.194, 18.584], [9.05, 4.427, 16.68], [9.647, 0.814, 18.134], [8.217, 2.658, 23.335], [4.437, 9.655, 21.942], [6.963, 9.652, 21.751], [6.926, 4.41, 23.705], [1.676, 7.906, 23.701], [4.712, 7.624, 18.366], [1.713, 6.154, 21.746], [7.961, 6.129, 16.173], [4.118, 1.742, 16.495], [4.437, 6.156, 21.942], [0.301, 0.911, 22.234], [9.217, 6.323, 18.247], [6.746, 0.614, 14.685], [5.869, 4.49, 20.106], [1.787, 9.726, 19.477], [1.472, 2.555, 19.363], [9.368, 7.906, 23.754], [3.432, 3.023, 18.984], [0.304, 7.907, 22.23], [5.555, 7.905, 22.235], [2.968, 6.155, 23.33], [2.967, 2.657, 23.333], [4.117, 7.905, 23.758], [7.467, 6.353, 19.645], [2.968, 9.654, 23.332], [6.96, 2.656, 21.752], [6.924, 0.906, 23.705], [2.588, 5.759, 16.79], [10.049, 7.83, 18.678], [4.374, 4.368, 16.887], [2.281, 9.457, 12.25], [1.469, 9.624, 14.776], [3.157, 8.144, 19.639], [7.244, 6.635, 12.961], [4.792, 4.181, 18.678], [1.471, 1.976, 15.009], [7.698, 2.156, 14.884], [9.867, 4.568, 18.417], [3.728, 5.698, 18.886], [8.45, 8.232, 19.544], [9.336, 6.302, 14.674], [0.038, 3.308, 15.794], [2.293, 0.412, 16.065], [2.742, 2.516, 13.598], [7.968, 8.11, 16.236], [5.126, 9.312, 15.001], [1.258, 6.707, 18.057], [1.091, 4.093, 17.376], [6.641, 6.079, 14.724], [9.695, 2.751, 18.691]]}, "structure_after_r2SCAN": {"cell_angstrom": [10.5, 10.5, 29.0], "elements": "O O O Si O Si Si Si O O O O O O Si O Si Si O O O O O O Si O Si O O Si Si Si O Si O O O Si Si O O O O O O O O Si O O O Si O Si O O O O O O Si O Si O Si O Si O Si O Si O O O O O O O Hf O O O O O O Hf Hf Hf O Hf O Hf O O Hf O O O O O O O O O O Hf O O Hf O O O O Hf O Hf Hf O O O O Hf O Hf O O Hf O O O Hf Hf O O Hf Hf Hf Hf O Hf Hf O O Hf Al O O O O Sn Al O Al Al O O O Sn Sn Sn O O O O O O", "tags": "1010001111111110011110001100010101011111001110111010111000000010011100001121121121221222111112221212112112221122111122222121122111112122222122211111111111111111111111", "positions_angstrom": [[5.641, 10.421, 12.38], [4.009, 0.845, 5.836], [1.629, 2.624, 11.946], [4.506, 9.771, 5.951], [3.148, 3.468, 6.304], [2.521, 4.906, 6.9], [3.32, 4.718, 9.831], [9.243, 2.942, 9.299], [3.833, 1.054, 13.932], [8.377, 3.06, 13.324], [6.376, 3.527, 15.417], [10.275, 10.052, 12.452], [1.833, 4.912, 10.483], [8.171, 8.604, 12.794], [5.295, 0.267, 13.889], [4.399, 2.02, 8.196], [7.486, 9.611, 6.143], [4.181, 1.706, 9.768], [2.741, 1.387, 19.61], [3.25, 0.362, 10.086], [7.994, 0.225, 11.228], [7.993, 0.663, 6.002], [10.472, 0.589, 6.386], [8.596, 8.468, 5.728], [6.392, 0.305, 11.006], [10.13, 4.381, 11.809], [9.773, 7.464, 6.284], [3.448, 8.718, 5.24], [9.188, 4.302, 8.414], [2.71, 9.352, 10.626], [3.411, 1.947, 6.899], [8.565, 3.893, 11.961], [0.634, 7.739, 5.395], [0.864, 3.72, 11.009], [2.069, 1.305, 7.557], [3.88, 8.286, 10.533], [0.715, 7.672, 13.072], [8.955, 9.469, 11.691], [0.23, 6.53, 14.15], [8.288, 3.019, 10.596], [2.666, 6.396, 6.192], [0.243, 10.16, 8.782], [9.377, 8.582, 10.365], [3.603, 3.159, 10.251], [0.88, 7.119, 15.48], [9.349, 5.873, 6.212], [5.97, 9.794, 9.857], [1.052, 9.3, 13.152], [1.502, 8.456, 9.926], [8.902, 1.745, 8.28], [5.628, 1.664, 10.533], [9.834, 4.478, 6.925], [4.402, 5.667, 10.526], [4.781, 3.63, 15.606], [0.288, 2.811, 9.802], [1.863, 9.152, 7.08], [10.144, 7.732, 7.861], [6.03, 9.548, 5.37], [9.42, 3.087, 6.12], [0.948, 4.583, 7.074], [9.185, 1.55, 6.68], [3.348, 5.159, 8.258], [5.026, 7.16, 10.402], [7.209, 9.273, 7.706], [2.166, 7.961, 5.966], [4.111, 3.956, 14.12], [0.033, 8.627, 9.221], [7.635, 5.186, 11.894], [1.078, 0.036, 7.442], [4.611, 9.432, 7.549], [5.838, 8.989, 8.504], [5.655, 7.423, 8.892], [0.846, 4.959, 14.237], [6.016, 7.414, 11.605], [1.502, 4.937, 23.428], [8.212, 4.915, 19.413], [5.74, 9.763, 17.636], [3.941, 1.428, 23.478], [6.929, 9.814, 15.972], [5.56, 1.289, 19.771], [1.538, 3.191, 21.471], [3.11, 10.481, 17.478], [1.501, 1.437, 23.424], [6.754, 8.432, 23.429], [7.853, 0.429, 17.32], [5.379, 4.932, 21.955], [0.131, 4.934, 21.953], [8.047, 6.68, 23.053], [0.604, 5.059, 19.688], [7.154, 3.242, 19.469], [3.574, 7.738, 16.387], [1.935, 6.881, 19.531], [6.291, 6.794, 17.639], [3.944, 4.93, 23.479], [5.379, 1.43, 21.956], [9.192, 1.433, 23.48], [9.164, 2.219, 15.838], [1.54, 10.182, 21.47], [0.037, 9.91, 17.887], [9.195, 4.932, 23.478], [1.126, 1.738, 17.306], [0.441, 8.41, 19.894], [9.51, 3.185, 21.663], [0.285, 1.312, 19.784], [5.766, 3.247, 18.053], [8.045, 10.18, 23.054], [9.515, 10.185, 21.665], [4.262, 3.18, 21.665], [6.981, 10.232, 19.283], [8.141, 1.462, 19.488], [6.789, 6.683, 21.469], [9.513, 6.683, 21.659], [5.771, 8.367, 19.818], [4.215, 1.766, 18.312], [9.13, 4.882, 16.488], [9.584, 1.287, 17.882], [8.044, 3.182, 23.055], [4.264, 10.179, 21.662], [6.79, 10.177, 21.472], [6.754, 4.934, 23.425], [1.503, 8.431, 23.422], [4.498, 8.177, 18.011], [1.54, 6.679, 21.466], [7.881, 6.471, 16.033], [4.071, 2.23, 16.254], [4.264, 6.68, 21.662], [0.128, 1.436, 21.955], [9.063, 6.737, 18.136], [6.7, 0.976, 14.579], [5.655, 5.027, 19.821], [1.656, 10.238, 19.228], [1.363, 3.064, 19.114], [9.195, 8.43, 23.475], [3.318, 3.564, 18.74], [0.131, 8.431, 21.95], [5.382, 8.43, 21.955], [2.795, 6.679, 23.051], [2.794, 3.182, 23.054], [3.944, 8.429, 23.479], [7.284, 6.821, 19.381], [2.795, 10.179, 23.053], [6.787, 3.181, 21.472], [6.751, 1.431, 23.425], [2.301, 6.259, 16.481], [9.927, 8.287, 18.369], [4.234, 4.87, 16.526], [2.312, 9.61, 12.177], [1.387, 9.927, 14.63], [3.015, 8.643, 19.375], [7.348, 6.822, 12.886], [4.619, 4.747, 18.335], [1.505, 2.35, 14.816], [7.662, 2.512, 14.795], [9.727, 5.024, 18.284], [3.544, 6.222, 18.535], [8.304, 8.719, 19.252], [9.107, 6.402, 14.212], [0.098, 3.673, 15.667], [2.259, 0.751, 15.833], [2.832, 2.736, 13.393], [8.237, 8.4, 16.097], [5.244, 9.519, 14.883], [1.054, 7.207, 17.85], [1.205, 4.502, 17.161], [6.532, 6.541, 14.641], [9.828, 3.226, 18.406]]}, "run_times": ["melt and quench of 2 cells with the learned potential PET-MAD, 64 runs (166 atoms): 2,218 to 4,771 s each on 4 vCPUs (AMD EPYC, Intel Xeon).", "r²SCAN relaxation, 128 runs (166 atoms): 93 to 1,556 s each on 16 vCPUs (AMD EPYC, Intel Xeon).", "HSE06 single point, 4 runs (166 atoms): 420 to 564 s each on 16 vCPUs (AMD EPYC)."]}